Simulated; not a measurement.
{"material": "amorphous Si₇₈Zr₂₂ oxynitride with 18% N", "family": "silicate glasses and oxynitrides", "design": {"base": "Si", "second": "Zr", "second_percent": 22, "third": null, "third_percent": 0, "fourth": null, "fourth_percent": 0, "nitrogen": 18}, "nominal_atomic_percent": {"N": 11.65, "O": 53.07, "Si": 27.51, "Zr": 7.76}, "method": "One cell of this glass, which learned potentials quenched from the melt and DFT then relaxed. One cell's values scatter about the glass's. Springs kept the hot anions from pairing. So fast a quench leaves more disorder than a real glass has, and the composition may really crystallise or unmix. VASP then calculated the cells in r²SCAN+rVV10 at one k-point, without spin. A cell counts as relaxed if no force is over 0.15 eV/Å. A learned potential proposes how the ions follow a strain or a field, and directions in which it slides are pinned. That can leave one cell's modulus a fifth too high. The moduli are Voigt's averages, an upper bound. Neighbours are counted within 1.32 times the cation's usual distance to its three nearest anions, and their means are over the cations. The mean bond length averages each kind of bond's median. The formation energy is from the elements' crystals and molecules, whose runs had their own cutoff and k-meshes, with no correction. The electrons' responses are plain r²SCAN's. The spectrum is of independent electrons on a finer mesh, with the empty bands raised by HSE06's shift. Tauc's line is fitted where α is 30,000 to 200,000 per cm, and no gap is given where it ends well below the cells' lowest transitions. The index is at 633 nm, from ε∞ in a finite field, with that spectrum's dispersion.", "check_against_measurements": {"summary": "Against measurements on dense films and bulk glasses of oxides and oxynitrides, this method's mean error, and its root-mean-square error in a change, were: density 1% low and 5% (45 cases); Young's modulus 18% low and 21% (29 cases); index 1% high and 3% (34 cases); dielectric constant κ 3% low and 37% (76 cases); Tauc gap 13% low and 23% (31 cases, and 1 with no value). Over amorphous materials of all sorts, they were 1% high and 2% for 50 bond lengths, and 1% high and 13% for 53 coordination numbers. No formation energy or thermal conductivity was compared.", "properties": {"density": {"bar": "met", "least_change_taken_as_resolved": "12%"}, "Young's modulus": {"bar": "missed, with an error in a change of 21% (23% among films), against a bar of 11% and 64% for predicting no change", "least_change_taken_as_resolved": "26%"}, "refractive index": {"bar": "missed, with an error in a change of 4.1% among films, against a bar of 3.5% and 19% for predicting no change", "least_change_taken_as_resolved": "7%"}, "dielectric constant κ": {"bar": "missed, with an error in a change of 37% (45% among films), against a bar of 15% and 90% for predicting no change", "least_change_taken_as_resolved": "57%"}, "Tauc gap": {"bar": "missed, with an error in a change of 23%, against a bar of 9% and 39% for predicting no change", "least_change_taken_as_resolved": "26%"}, "mean bond length": {"bar": "missed, with an error in a change of 2.7% among films, against a bar of 2% and 22% for predicting no change", "least_change_taken_as_resolved": "4%"}, "mean coordination number": {"bar": "missed, with an error in a change of 13% (15% among films), against a bar of 10% and 69% for predicting no change", "least_change_taken_as_resolved": "17%"}}}, "atoms_in_the_cell": {"N": 12, "O": 54, "Si": 28, "Zr": 8}, "density_g_per_cm3": 2.987, "youngs_modulus_gpa": 85.349, "mean_coordination": 4.25, "mean_bond_length_angstrom": 1.759, "formation_energy_ev_per_atom": -2.667, "static_dielectric_constant": 7.362, "refractive_index": 1.715, "tauc_gap_ev": 4.832, "bulk_modulus_gpa": 61.9, "shear_modulus_gpa": 33.597, "electronic_dielectric_constant": 2.873, "hse06_gap_between_levels_at_gamma_ev": 4.765, "failures": [], "structure_from_the_learned_potential": {"cubic_cell_side_angstrom": 11.302, "positions_angstrom": {"N": [[1.914, 7.332, 8.904], [8.564, 8.276, 8.071], [4.597, 6.713, 8.127], [2.65, 10.229, 4.597], [3.557, 2.162, 1.105], [1.814, 3.927, 4.601], [8.331, 3.055, 3.294], [8.306, 5.133, 5.384], [3.028, 8.138, 6.482], [10.682, 3.34, 7.613], [2.808, 8.665, 2.046], [8.479, 8.354, 2.554]], "O": [[1.202, 10.87, 2.474], [7.068, 5.616, 7.969], [0.407, 7.588, 2.783], [3.764, 10.971, 11.136], [10.153, 0.386, 10.499], [10.507, 10.135, 4.15], [2.523, 3.45, 7.43], [3.319, 5.315, 10.169], [3.282, 1.602, 5.083], [5.71, 8.638, 6.325], [8.205, 4.689, 1.125], [10.487, 1.238, 2.861], [5.576, 5.332, 5.884], [7.709, 10.329, 5.94], [9.766, 3.782, 10.362], [7.492, 0.816, 10.598], [10.338, 6.024, 0.279], [6.886, 7.175, 4.409], [8.728, 1.837, 8.606], [9.901, 5.855, 8.664], [10.676, 8.868, 9.535], [4.436, 9.471, 8.434], [4.92, 3.983, 8.202], [0.661, 5.001, 9.49], [6.109, 9.876, 11.239], [10.334, 10.091, 1.565], [1.298, 1.09, 0.072], [8.61, 2.452, 6.054], [3.807, 4.842, 1.402], [9.561, 7.935, 5.678], [6.321, 9.561, 3.862], [7.947, 10.791, 1.524], [8.665, 8.895, 11.079], [1.651, 10.672, 9.259], [4.004, 7.71, 10.638], [10.426, 3.444, 4.452], [3.041, 2.359, 9.781], [2.762, 10.907, 6.849], [10.153, 0.468, 6.9], [1.735, 6.381, 0.719], [5.832, 7.852, 1.96], [0.788, 8.57, 0.252], [1.679, 3.782, 0.297], [6.044, 3.363, 1.463], [5.168, 11.122, 5.568], [0.741, 8.913, 6.647], [3.85, 11.005, 2.42], [4.292, 1.401, 7.942], [0.901, 6.199, 6.586], [5.772, 0.813, 1.23], [6.491, 4.949, 3.325], [10.484, 3.605, 1.637], [4.342, 3.234, 3.437], [8.668, 10.534, 8.873]], "Si": [[6.238, 9.9, 5.44], [9.718, 4.553, 0.516], [10.017, 2.8, 2.955], [6.783, 5.596, 4.782], [2.163, 9.532, 6.074], [2.288, 2.33, 11.252], [4.512, 8.249, 7.342], [2.585, 10.094, 2.909], [2.632, 5.083, 0.315], [1.451, 7.803, 1.546], [9.631, 1.99, 7.253], [3.448, 6.762, 9.421], [5.532, 5.362, 7.555], [8.804, 0.671, 9.681], [9.046, 9.025, 9.484], [3.723, 2.873, 8.335], [6.829, 11.215, 0.448], [8.815, 9.455, 1.301], [3.597, 0.101, 5.48], [7.301, 3.99, 2.288], [10.568, 4.33, 9.029], [3.092, 3.022, 4.39], [1.614, 7.487, 7.251], [10.928, 11.003, 2.831], [4.478, 3.426, 1.82], [4.19, 0.61, 1.108], [6.853, 8.19, 3.15], [8.805, 3.592, 4.918]], "Zr": [[9.376, 9.841, 6.776], [10.105, 8.185, 3.803], [1.03, 4.195, 6.413], [3.533, 11.131, 8.985], [0.17, 6.923, 10.149], [8.688, 6.451, 7.208], [4.598, 8.822, 0.758], [0.491, 10.61, 10.794]]}}, "structure_relaxed_by_dft": {"cubic_cell_side_angstrom": 11.231, "positions_angstrom": {"N": [[1.877, 7.28, 8.789], [8.426, 8.229, 8.038], [4.528, 6.647, 7.997], [2.515, 10.255, 4.572], [3.716, 2.235, 0.798], [1.819, 3.952, 4.351], [8.361, 3.023, 3.315], [8.265, 5.122, 5.332], [2.945, 8.093, 6.362], [10.588, 3.346, 7.559], [2.936, 8.742, 2.021], [8.489, 8.175, 2.605]], "O": [[1.094, 10.693, 2.352], [6.994, 5.528, 7.915], [0.554, 7.618, 2.845], [3.68, 10.825, 11.139], [10.15, 0.438, 10.476], [10.4, 9.977, 4.139], [2.433, 3.443, 7.182], [3.315, 5.279, 10.097], [3.248, 1.683, 5.135], [5.655, 8.583, 6.242], [8.27, 4.678, 1.171], [10.444, 1.186, 2.947], [5.515, 5.218, 5.811], [7.64, 10.305, 5.928], [9.796, 3.734, 10.352], [7.529, 0.908, 10.701], [10.405, 5.983, 0.378], [6.735, 7.1, 4.36], [8.651, 1.833, 8.601], [9.857, 5.84, 8.692], [10.573, 8.773, 9.511], [4.351, 9.378, 8.338], [4.796, 3.942, 8.12], [0.711, 4.973, 9.465], [6.074, 9.881, 10.894], [10.19, 10.022, 1.518], [1.335, 1.151, 0.175], [8.512, 2.422, 6.06], [3.979, 4.859, 1.364], [9.467, 7.846, 5.714], [6.301, 9.511, 3.814], [7.78, 10.517, 1.549], [8.559, 8.676, 11.038], [1.601, 10.595, 9.261], [3.961, 7.666, 10.498], [10.422, 3.407, 4.548], [2.742, 2.464, 9.573], [2.68, 10.852, 6.834], [10.101, 0.472, 6.899], [1.88, 6.407, 0.806], [5.901, 7.862, 1.83], [0.842, 8.535, 0.288], [1.718, 3.844, 0.42], [6.164, 3.241, 1.403], [5.077, 11.055, 5.518], [0.649, 8.865, 6.595], [3.57, 0.101, 2.522], [4.188, 1.389, 7.923], [0.805, 6.155, 6.437], [5.691, 0.613, 1.342], [6.459, 4.847, 3.285], [10.529, 3.56, 1.711], [4.342, 3.064, 3.279], [8.594, 10.471, 8.916]], "Si": [[6.183, 9.864, 5.388], [9.781, 4.508, 0.574], [10.038, 2.758, 3.015], [6.721, 5.53, 4.73], [2.069, 9.501, 6.022], [2.264, 2.416, 11.131], [4.437, 8.18, 7.22], [2.544, 10.135, 2.884], [2.725, 5.106, 0.367], [1.573, 7.83, 1.584], [9.553, 1.982, 7.252], [3.4, 6.698, 9.3], [5.457, 5.288, 7.475], [8.774, 0.692, 9.701], [8.941, 8.925, 9.463], [3.561, 2.873, 8.192], [6.776, 11.103, 0.438], [8.737, 9.252, 1.314], [3.512, 0.154, 5.462], [7.345, 3.93, 2.275], [10.557, 4.304, 8.994], [3.091, 3.005, 4.252], [1.548, 7.416, 7.142], [10.787, 10.857, 2.826], [4.59, 3.394, 1.691], [4.11, 0.644, 1.099], [6.826, 8.125, 3.119], [8.748, 3.561, 4.942]], "Zr": [[9.3, 9.779, 6.773], [10.1, 7.988, 3.863], [0.921, 4.149, 6.139], [3.476, 11.019, 8.938], [0.197, 6.904, 10.117], [8.629, 6.391, 7.22], [4.642, 8.797, 0.616], [0.533, 10.596, 10.87]]}}, "run_times": ["melt and quench on the learned potential PET-MAD-S 1.6 (with VASP's single points, to correct its pressure), 6 runs (102 to 105 atoms): 5,283 to 7,273 s each on 4 vCPUs (AMD EPYC).", "r²SCAN+rVV10 relaxation in VASP, 6 runs (102 to 105 atoms): 260 to 971 s each on 16 vCPUs (AMD EPYC, Intel Xeon).", "r²SCAN response to a field in VASP, 4 runs (102 atoms): 1,572 to 2,580 s each on 16 vCPUs (AMD EPYC).", "r²SCAN+rVV10 force constants in VASP, 4 runs (102 atoms): 551 to 686 s each on 16 vCPUs (AMD EPYC, Intel Xeon).", "r²SCAN+rVV10 elastic constants in VASP, 6 runs (102 to 105 atoms): 635 to 1,206 s each on 16 vCPUs (AMD EPYC, Intel Xeon).", "HSE06 levels in VASP, 4 runs (102 atoms): 174 to 225 s each on 16 vCPUs (AMD EPYC, Intel Xeon).", "r²SCAN optical spectrum in VASP, 4 runs (102 atoms): 395 to 782 s each on 16 vCPUs (AMD EPYC, Intel Xeon).", "r²SCAN response to a field in VASP (again, by damped steps, as the Born charges had missed their sum rule) (102 atoms): 1,278 s on 16 vCPUs (Intel Xeon)."]}